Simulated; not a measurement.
{"series": "The ions of CoCp(CO)ₙ, in the gas", "what_changes": "the number of CO ligands, n", "about": "These values are gathered from the members' own records, and the series may have further members that aren't given here. A pair of members is compared in the methods that have both. The methods disagree on it if two put it in opposite orders, each by more than any stated margin, and it's otherwise too close to tell if one is within that margin. Signs are counted likewise. A percentage is null where the mean size is within the margin. Agreement between methods doesn't show that they're right.", "quantities": [{"quantity": "the vertical ionisation energy, in eV", "methods_and_checks": ["Single points in PySCF, in a triple-zeta basis with diffuse functions (quadruple zeta for CCSD(T)), on ωB97X-D3(BJ) structures, with a shared spin–orbit shift and, unless the value is vertical, zero-point energy. A member may never have been made. The check that follows covers only the members that are marked as within it. On 24 measured vertical ionisation energies of transition metals' compounds (d⁰ and d¹⁰ halides and oxides, metallocenes and two carbonyls), ωB97M-V is off by a mean of 0.22 eV (2.3%), which passes the limit of 5% that was set beforehand, as do its trends."], "members": [{"member": "CoCp", "note": "It's within the check.", "ωB97M-V": 6.71, "PBE0-D3(BJ)": 6.61, "r²SCAN-D4": 6.69, "B2GP-PLYP-D3(BJ)": 7.03, "CCSD(T)": 6.82}, {"member": "CoCp(CO)", "note": "It's within the check.", "ωB97M-V": 7.47, "PBE0-D3(BJ)": 7.44, "r²SCAN-D4": 7.57, "B2GP-PLYP-D3(BJ)": 7.96, "CCSD(T)": 7.59}, {"member": "CoCp(CO)2", "note": "It's within the check. ωB97M-V is 0.54 eV from CCSD(T) for this value, so the main value is unsure. The double hybrid lies 0.86 eV outside the other functionals' range for this value. Either side may be wrong, as where one determinant describes a species badly. Its own record has more doubts.", "ωB97M-V": 7.36, "PBE0-D3(BJ)": 7.41, "r²SCAN-D4": 7.57, "B2GP-PLYP-D3(BJ)": 8.43, "CCSD(T)": 7.9}], "agreement": {"margin": 0.05, "all methods": {"on_each_member's_sign": {"agree": 3, "disagree": 0}, "on_each_pair's_order": {"agree": 2, "disagree": 1}}, "PBE0-D3(BJ) against ωB97M-V": {"on_each_member's_sign": {"agree": 3, "disagree": 0}, "on_each_pair's_order": {"agree": 2, "disagree": 0, "too_close_to_tell": 1}, "mean_difference": -0.0267, "mean_absolute_difference_as_percent_of_the_mean_size": 0.8, "mean_absolute_difference_in_changes_between_members_as_percent_of_their_mean_size": 19.7}, "r²SCAN-D4 against ωB97M-V": {"on_each_member's_sign": {"agree": 3, "disagree": 0}, "on_each_pair's_order": {"agree": 2, "disagree": 0, "too_close_to_tell": 1}, "mean_difference": 0.0967, "mean_absolute_difference_as_percent_of_the_mean_size": 1.5, "mean_absolute_difference_in_changes_between_members_as_percent_of_their_mean_size": 30.3}, "B2GP-PLYP-D3(BJ) against ωB97M-V": {"on_each_member's_sign": {"agree": 3, "disagree": 0}, "on_each_pair's_order": {"agree": 2, "disagree": 1}, "mean_difference": 0.627, "mean_absolute_difference_as_percent_of_the_mean_size": 8.7, "mean_absolute_difference_in_changes_between_members_as_percent_of_their_mean_size": 98.7}, "CCSD(T) against ωB97M-V": {"on_each_member's_sign": {"agree": 3, "disagree": 0}, "on_each_pair's_order": {"agree": 2, "disagree": 1}, "mean_difference": 0.257, "mean_absolute_difference_as_percent_of_the_mean_size": 3.6, "mean_absolute_difference_in_changes_between_members_as_percent_of_their_mean_size": 56.6}}}, {"quantity": "the adiabatic ionisation energy, in eV", "methods_and_checks": ["Single points in PySCF, in a triple-zeta basis with diffuse functions (quadruple zeta for CCSD(T)), on ωB97X-D3(BJ) structures, with a shared spin–orbit shift and, unless the value is vertical, zero-point energy. A member may never have been made. Each ion has the lowest form that any start reached. Other isomers weren't searched for, and may lie lower. The check that follows covers only the members that are marked as within it. On 23 measured adiabatic ionisation energies of transition metals' compounds (small oxides, carbonyls, Cp compounds and three monofluorides), ωB97M-V is off by a mean of 0.22 eV (2.9%), which passes the limit of 5% that was set beforehand, as do its trends."], "members": [{"member": "CoCp", "note": "It's within the check.", "ωB97M-V": 6.74, "PBE0-D3(BJ)": 6.64, "r²SCAN-D4": 6.72, "B2GP-PLYP-D3(BJ)": 7.06, "CCSD(T)": 6.86}, {"member": "CoCp(CO)", "note": "It's within the check. The methods disagree on the spin of CoCp(CO)⁺: the doublet is lower in r²SCAN-D4, by up to 0.11 eV. The relaxed CoCp(CO)⁺ is taken as the quartet in every method.", "ωB97M-V": 7.19, "PBE0-D3(BJ)": 7.27, "r²SCAN-D4": 7.57, "B2GP-PLYP-D3(BJ)": 7.75, "CCSD(T)": 7.42}, {"member": "CoCp(CO)2", "note": "It's within the check. ωB97M-V's adiabatic ionisation energy is 0.50 eV (7%) below the measured value that our check had for this molecule. Either may be at fault. ωB97M-V is 0.52 eV from CCSD(T) for this value, so the main value is unsure. Its own record has more doubts.", "ωB97M-V": 6.85, "PBE0-D3(BJ)": 7.01, "r²SCAN-D4": 7.33, "B2GP-PLYP-D3(BJ)": 8.16, "CCSD(T)": 7.37}], "agreement": {"margin": 0.05, "all methods": {"on_each_member's_sign": {"agree": 3, "disagree": 0}, "on_each_pair's_order": {"agree": 2, "disagree": 1}}, "PBE0-D3(BJ) against ωB97M-V": {"on_each_member's_sign": {"agree": 3, "disagree": 0}, "on_each_pair's_order": {"agree": 3, "disagree": 0}, "mean_difference": 0.0467, "mean_absolute_difference_as_percent_of_the_mean_size": 1.6, "mean_absolute_difference_in_changes_between_members_as_percent_of_their_mean_size": 57.8}, "r²SCAN-D4 against ωB97M-V": {"on_each_member's_sign": {"agree": 3, "disagree": 0}, "on_each_pair's_order": {"agree": 3, "disagree": 0}, "mean_difference": 0.28, "mean_absolute_difference_as_percent_of_the_mean_size": 4.2, "mean_absolute_difference_in_changes_between_members_as_percent_of_their_mean_size": 111.1}, "B2GP-PLYP-D3(BJ) against ωB97M-V": {"on_each_member's_sign": {"agree": 3, "disagree": 0}, "on_each_pair's_order": {"agree": 2, "disagree": 1}, "mean_difference": 0.73, "mean_absolute_difference_as_percent_of_the_mean_size": 10.5, "mean_absolute_difference_in_changes_between_members_as_percent_of_their_mean_size": 220.0}, "CCSD(T) against ωB97M-V": {"on_each_member's_sign": {"agree": 3, "disagree": 0}, "on_each_pair's_order": {"agree": 2, "disagree": 0, "too_close_to_tell": 1}, "mean_difference": 0.29, "mean_absolute_difference_as_percent_of_the_mean_size": 4.2, "mean_absolute_difference_in_changes_between_members_as_percent_of_their_mean_size": 88.9}}}, {"quantity": "the adiabatic electron affinity, in eV", "methods_and_checks": ["Single points in PySCF, in a triple-zeta basis with diffuse functions (quadruple zeta for CCSD(T)), on ωB97X-D3(BJ) structures, with a shared spin–orbit shift and, unless the value is vertical, zero-point energy. A member may never have been made. Each ion has the lowest form that any start reached. Other isomers weren't searched for, and may lie lower. The check that follows covers only the members that are marked as within it. On 36 measured adiabatic electron affinities of transition metals' compounds (mostly oxides and carbonyls, with only two halides), ωB97M-V is off by a mean of 0.20 eV (9.8%), which passes the limit of 12% that was set beforehand, as do its trends."], "members": [{"member": "CoCp", "note": "CoCp⁻ keeps 1 imaginary mode, of up to 175i cm⁻¹, which pushing the atoms that way didn't remove.", "ωB97M-V": 0.65, "PBE0-D3(BJ)": 0.8, "r²SCAN-D4": 1.0, "B2GP-PLYP-D3(BJ)": 0.78, "CCSD(T)": 0.79}, {"member": "CoCp(CO)", "note": "In ωB97M-V, CoCp(CO)⁻ is a mixture of spins (⟨S²⟩ is 0.94, against 0.75 for a pure doublet), and no energy is corrected for that.", "ωB97M-V": 0.83, "PBE0-D3(BJ)": 0.81, "r²SCAN-D4": 1.07, "B2GP-PLYP-D3(BJ)": 0.35, "CCSD(T)": 1.08}, {"member": "CoCp(CO)2", "note": "The double hybrid lies 1.88 eV outside the other functionals' range for this value. Either side may be wrong, as where one determinant describes a species badly. In ωB97M-V, CoCp(CO)2⁻ is a mixture of spins (⟨S²⟩ is 1.05, against 0.75 for a pure doublet), and no energy is corrected for that.", "ωB97M-V": 0.54, "PBE0-D3(BJ)": 0.63, "r²SCAN-D4": 0.64, "B2GP-PLYP-D3(BJ)": -1.34, "CCSD(T)": 0.24}], "agreement": {"margin": 0.05, "all methods": {"on_each_member's_sign": {"agree": 2, "disagree": 1}, "on_each_pair's_order": {"agree": 2, "disagree": 1}}, "PBE0-D3(BJ) against ωB97M-V": {"on_each_member's_sign": {"agree": 3, "disagree": 0}, "on_each_pair's_order": {"agree": 2, "disagree": 0, "too_close_to_tell": 1}, "mean_difference": 0.0733, "mean_absolute_difference_as_percent_of_the_mean_size": 12.9, "mean_absolute_difference_in_changes_between_members_as_percent_of_their_mean_size": 58.6}, "r²SCAN-D4 against ωB97M-V": {"on_each_member's_sign": {"agree": 3, "disagree": 0}, "on_each_pair's_order": {"agree": 3, "disagree": 0}, "mean_difference": 0.23, "mean_absolute_difference_as_percent_of_the_mean_size": 34.2, "mean_absolute_difference_in_changes_between_members_as_percent_of_their_mean_size": 86.2}, "B2GP-PLYP-D3(BJ) against ωB97M-V": {"on_each_member's_sign": {"agree": 2, "disagree": 1}, "on_each_pair's_order": {"agree": 2, "disagree": 1}, "mean_difference": -0.743, "mean_absolute_difference_as_percent_of_the_mean_size": 123.3, "mean_absolute_difference_in_changes_between_members_as_percent_of_their_mean_size": 693.1}, "CCSD(T) against ωB97M-V": {"on_each_member's_sign": {"agree": 3, "disagree": 0}, "on_each_pair's_order": {"agree": 3, "disagree": 0}, "mean_difference": 0.03, "mean_absolute_difference_as_percent_of_the_mean_size": 34.2, "mean_absolute_difference_in_changes_between_members_as_percent_of_their_mean_size": 189.7}}}, {"quantity": "the peak of the total cross section for ionisation by electrons, in Å²", "methods_and_checks": ["The binary-encounter-Bethe (BEB) model, on PySCF's Hartree–Fock orbitals with its threshold moved to DFT's ionisation energy, or on G₀W₀'s levels from ωB97X-D3(BJ). Both have core potentials beyond Ne. On 1 measured peak cross section of a transition metal's compound, BEB on Hartree–Fock's levels is off by 0.30 Å² (2.0%), but that is too few to judge."], "members": [{"member": "CoCp", "BEB on Hartree–Fock's levels": 15.0, "BEB on G₀W₀'s levels": 17.3}, {"member": "CoCp(CO)", "note": "Hartree–Fock's electronic state is only partly like DFT's, so the sum on its levels is rougher than usual.", "BEB on Hartree–Fock's levels": 15.9, "BEB on G₀W₀'s levels": 18.8}, {"member": "CoCp(CO)2", "BEB on Hartree–Fock's levels": 18.0, "BEB on G₀W₀'s levels": 21.5}], "agreement": {"BEB on G₀W₀'s levels against BEB on Hartree–Fock's levels": {"on_each_member's_sign": {"agree": 3, "disagree": 0}, "on_each_pair's_order": {"agree": 3, "disagree": 0}, "mean_difference": 2.9, "mean_absolute_difference_as_percent_of_the_mean_size": 17.8, "mean_absolute_difference_in_changes_between_members_as_percent_of_their_mean_size": 40.0}}}, {"quantity": "the mean static electronic polarisability, in Å³", "methods_and_checks": ["ωB97M-V without its VV10 term, in PySCF, with all electrons in x2c-TZVPPall and diffuse functions. The polarisability is the electronic part alone, from the dipole in small static fields. The check that follows covers only the members that are marked as within it. On 16 measured polarisabilities (of hydrides, halides, three metallocenes and OsO4), ωB97M-V is off by a mean of 0.31 Å³ (3.6%), which passes the limit of 6% that was set beforehand, as do its trends."], "members": [{"member": "CoCp", "ωB97M-V": 11.5}, {"member": "CoCp(CO)", "ωB97M-V": 14.4}, {"member": "CoCp(CO)2", "ωB97M-V": 16.0}]}]}